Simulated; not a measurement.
{"formula": "C11H13N5O5", "space_group": "P1", "property": "effective masses", "method": {"name": "r²SCAN+rVV10 without spin–orbit coupling or phonons, as the bare bands' conductivity masses, averaged over each edge's carriers at 300 K", "program": "The DFT code and BoltzTraP2 26.3.1"}, "notes": ["A carrier's mass is the harmonic mean over directions.", "The distance to the next band is the least at one k-point, among the states within 0.1 eV of the edge.", "Values are capped at 50 mₑ. A heavier mass is only rough, and the interpolation's noise can make it far too light.", "Coordinates of k are in the reciprocal axes of the conventional cell.", "The remaining notes are on the crystal's structure and ground state.", "In a crystal of molecules, the gap in r²SCAN+rVV10 was typically 35 to 45% narrower than by G₀W₀ in our tests."], "values": {"electron_mass_mₑ": 5.7, "electron_masses_by_direction_mₑ": {"at 2° from a": 2.0, "at 10° from b": 32, "at 9° from the normal to the ab plane": "over 50"}, "electron_density_of_states_mass_mₑ": 5.4, "effective_density_of_conduction_states_at_300_K_per_cm3": 3.2e+20, "conduction_bottom_at": "zone-boundary point k = (0.5, −0.5, 0.5)", "distance_to_the_next_conduction_band_eV": 0.26, "hole_mass_mₑ": 5.3, "hole_masses_by_direction_mₑ": {"at 4° from a": 2.0, "at 8° from b": 19, "at 5° from the normal to the ab plane": "over 50"}, "hole_density_of_states_mass_mₑ": 4.9, "effective_density_of_valence_states_at_300_K_per_cm3": 2.7e+20, "valence_top_at": "zone-boundary point k = (0.5, −0.5, 0)", "distance_to_the_next_valence_band_eV": 0.04}, "structure": {"cell": {"a": 4.837, "b": 8.766, "c": 13.885, "alpha": 106.2, "beta": 94.4, "gamma": 92.03}, "sites": [["C", "1a", 0, 0, 0], ["C", "1a", 0.0033, 0.4859, 0.2508], ["C", "1a", 0.0137, 0.5631, 0.3631], ["C", "1a", 0.0118, 0.0757, 0.9194], ["C", "1a", 0.0239, 0.221, 0.772], ["C", "1a", 0.1691, 0.7241, 0.3724], ["C", "1a", 0.1936, 0.0319, 0.8425], ["C", "1a", 0.268, 0.5496, 0.1166], ["C", "1a", 0.2797, 0.5413, 0.224], ["C", "1a", 0.4688, 0.0954, 0.5134], ["C", "1a", 0.6139, 0.0725, 0.3394], ["C", "1a", 0.6367, 0.0315, 0.4312], ["C", "1a", 0.6377, 0.1823, 0.0623], ["C", "1a", 0.6547, 0.4, 0.8368], ["C", "1a", 0.6993, 0.917, 0.5984], ["C", "1a", 0.69, 0.5274, 0.7101], ["C", "1a", 0.7887, 0.5688, 0.8854], ["C", "1a", 0.8037, 0.4744, 0.6072], ["C", "1a", 0.8198, 0.9155, 0.4423], ["C", "1a", 0.8393, 0.2016, 0.9209], ["C", "1a", 0.9075, 0.6056, 0.7961], ["C", "1a", 0.9396, 0.8955, 0.2783], ["H", "1a", 0.0209, 0.2794, 0.7128], ["H", "1a", 0.0697, 0.841, 0.2195], ["H", "1a", 0.1086, 0.5541, 0.7833], ["H", "1a", 0.145, 0.6479, 0.1077], ["H", "1a", 0.163, 0.4381, 0.0692], ["H", "1a", 0.1436, 0.512, 0.4855], ["H", "1a", 0.2856, 0.7697, 0.4459], ["H", "1a", 0.3845, 0.8552, 0.8863], ["H", "1a", 0.3337, 0.2435, 0.3744], ["H", "1a", 0.4435, 0.4658, 0.2373], ["H", "1a", 0.4448, 0.1969, 0.2509], ["H", "1a", 0.3997, 0.0694, 0.6541], ["H", "1a", 0.4917, 0.8963, 0.7763], ["H", "1a", 0.4763, 0.3771, 0.875], ["H", "1a", 0.5176, 0.6038, 0.7076], ["H", "1a", 0.5331, 0.6606, 0.9833], ["H", "1a", 0.5915, 0.4625, 0.0507], ["H", "1a", 0.6376, 0.4628, 0.5468], ["H", "1a", 0.7857, 0.016, 0.1267], ["H", "1a", 0.8086, 0.5787, 0.3914], ["H", "1a", 0.8348, 0.5306, 0.2114], ["H", "1a", 0.8939, 0.359, 0.596], ["H", "1a", 0.9373, 0.7329, 0.8075], ["H", "1a", 0.9467, 0.5725, 0.9469], ["H", "1a", 0.9508, 0.6873, 0.61], ["H", "1a", 0.9752, 0.3567, 0.2322], ["O", "1a", 0.0243, 0.5822, 0.6001], ["O", "1a", 0.1439, 0.8919, 0.0104], ["O", "1a", 0.1797, 0.4754, 0.4138], ["O", "1a", 0.2905, 0.1926, 0.5141], ["O", "1a", 0.3451, 0.6988, 0.2953], ["O", "1a", 0.4661, 0.2228, 0.1248], ["O", "1a", 0.534, 0.5706, 0.0831], ["O", "1a", 0.579, 0.674, 0.9185], ["O", "1a", 0.5776, 0.388, 0.736], ["O", "1a", 0.7143, 0.8639, 0.6729], ["N", "1a", 0.1948, 0.1096, 0.7694], ["N", "1a", 0.3706, 0.9194, 0.8356], ["N", "1a", 0.4465, 0.1783, 0.3205], ["N", "1a", 0.5189, 0.0337, 0.5942], ["N", "1a", 0.6661, 0.2587, 0.99], ["N", "1a", 0.77, 0.9998, 0.2632], ["N", "1a", 0.8052, 0.0598, 0.0659], ["N", "1a", 0.8567, 0.8602, 0.5213], ["N", "1a", 0.8474, 0.2723, 0.8432], ["N", "1a", 0.9741, 0.8492, 0.3626]], "relaxed_in": "r²SCAN+rVV10", "starting_structure": "a measured one from the Crystallography Open Database"}, "ground_state": {"method": "r²SCAN+rVV10", "program": "dft", "energy_above_hull_meV_per_atom": 180, "magnetic_order": "none"}, "notes_on_the_results": {"notes": ["Electrons, whose edge lies at the zone-boundary point k = (0.5, −0.5, 0.5): 2.05 mₑ at 2° from a, 31.9 at 10° from b and 95 at 9° from the normal to the ab plane, with a harmonic mean of 5.65. Their density-of-states mass, with all bands and valleys, is 5.41 mₑ. At the edge's own wavevector, the next band lies 0.42 eV higher. Among the states within 0.1 eV of the edge, that vertical distance falls to about 0.26 eV.", "The valence band comes within 0.02 eV of its top at the zone-boundary point k = (0.5, −0.5, 0.5) too.", "Holes, whose edge lies at the zone-boundary point k = (0.5, −0.5, 0): 2.00 mₑ at 4° from a, 19.0 at 8° from b and 100 at 5° from the normal to the ab plane, with a harmonic mean of 5.33. Their band comes within 0.02 eV of that edge at the zone-boundary point k = (0.5, −0.5, 0.5), where the gap counts as direct. Their density-of-states mass, with all bands and valleys, is 4.93 mₑ. At the edge's own wavevector, the next band lies 0.15 eV lower. Among the states within 0.1 eV of the edge, that vertical distance falls to about 0.04 eV."], "on_the_method": {"known_error": "We have no test on crystals of molecules or on bands as narrow as its electrons' and holes', whose masses depend strongly on the functional, and whose real carriers often hop as small polarons."}}, "run_times": {"this_property": ["r²SCAN+rVV10 single point with band energies, 4 runs (68 atoms, 24 k-points): from 61 s (bands at 269 k-points) to 4.0 min (bands at 320 k-points) on 16 vCPUs, summing to 8.4 min.", "BoltzTraP2, band interpolation and Boltzmann transport (68 atoms, 7 bands, 306 irreducible k-points): 3 s on 4 vCPUs (AMD EPYC).", "Together these used 2.2 vCPU-hours."]}}